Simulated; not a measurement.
{"formula": "K2TlS2", "space_group": "Cmc2_1", "property": "band gap", "method": {"name": "HSE06, without phonons or spin–orbit coupling, but for the values that name the coupling", "program": "dft", "known_error": "In our tests HSE06 closed several narrow gaps, of up to 0.3 eV, and an optical one of 0.75 eV. A zero can also be false where the real crystal has a lower symmetry."}, "notes": ["The calculation keeps the crystal's symmetry, so it could miss a gap that needs orbitals or charges to order, or atoms to pair."], "values": {"band_gap_eV": 0.0, "band_gap_with_spin_orbit_eV": 0.0}, "structure": {"cell": {"a": 4.992, "b": 16.852, "c": 6.939}, "sites": [["K", "4a", 0, 0.0195, 0], ["K", "4a", 0, 0.1961, 0.2591], ["Tl", "4a", 0, 0.399, 0.1635], ["S", "4a", 0, 0.1598, 0.7172], ["S", "4a", 0, 0.4414, 0.7762]], "relaxed_in": "r²SCAN+rVV10", "starting_structure": "a calculated one from the Alexandria database"}, "ground_state": {"method": "r²SCAN+rVV10", "program": "dft", "energy_above_hull_meV_per_atom": 61, "band_gap_eV": 0.0, "band_gap_with_spin_orbit_eV": 0.0, "magnetic_order": "none"}, "notes_on_the_results": {"notes": ["When HSE06 is made self-consistent with spin–orbit coupling, there is still no gap."]}, "run_times": {"this_property": ["HSE06 single point with band energies (10 atoms, 48 k-points, bands at 3 k-points): 26 s on 16 vCPUs (Intel Xeon).", "r²SCAN+SOC single point with band energies (10 atoms, 120 k-points, with a search for the band edges over many further k-points): 30 s on 16 vCPUs (Intel Xeon).", "HSE06+SOC single point with band energies (10 atoms, 48 k-points, bands at 1 k-point): 3.6 min on 16 vCPUs (Intel Xeon).", "r²SCAN single point, 2 runs (10 atoms): 11 s (36 k-points) and 51 s (320 k-points) on 4 vCPUs (Intel Xeon).", "r²SCAN single point with band energies (10 atoms, 162 k-points, bands at 152 k-points): 12 s on 16 vCPUs (Intel Xeon).", "Together these used 80 vCPU-minutes."]}}